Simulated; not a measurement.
{"formula": "Ba3Sr2Ca2", "space_group": "C2/m", "property": "electric field gradients and quadrupole couplings", "method": {"name": "r²SCAN", "program": "dft", "known_error": "In our tests on 74 crystals, none a known magnet or with a U, 83 quadrupole couplings lay typically 10% from the measured ones, but small ones can be far off, and in four salts with nearly degenerate d orbitals Fe's Mössbauer splittings were mostly 1.6 to 3 times too large."}, "notes": ["The gradients are for atoms at rest. Vzz is the tensor's principal value of largest size. A coupling is the size of eQVzz/h, for the isotope's tabulated quadrupole moment Q (Stone, IAEA, INDC(NDS)-0833, 2021). A site's number counts its element's sites in the structure's order.", "The gradients are those of the magnetic state, whose order, uneven filling of the orbitals or slight distortion can give a site a gradient or an asymmetry that the structure's symmetry forbids. Where it makes a site's atoms differ, the largest is given. An NQR line leaves out the hyperfine field of that order, which would split it."], "caution": "Some of these results are doubtful; see the notes after them.", "values": {"sites": {"Ba1": {"Vzz_1e21_V_per_m2": -6.27, "asymmetry": 0.17, "isotope": "137Ba", "quadrupole_coupling_size_MHz": 35.8, "highest_NQR_line_MHz": 18.0}, "Ba2": {"Vzz_1e21_V_per_m2": -2.05, "asymmetry": 0.6, "Vzz_axis": "at 36° to its shortest bond (to Ca)", "isotope": "137Ba", "quadrupole_coupling_size_MHz": 11.7, "highest_NQR_line_MHz": 6.19}, "Sr": {"Vzz_1e21_V_per_m2": -1.56, "asymmetry": 0.39, "isotope": "87Sr", "quadrupole_coupling_size_MHz": 11.5, "highest_NQR_line_MHz": 1.9}, "Ca": {"Vzz_1e21_V_per_m2": 1.03, "asymmetry": 0.08, "isotope": "43Ca", "quadrupole_coupling_size_MHz": 1.02, "highest_NQR_line_MHz": 0.218}}}, "structure": {"cell": {"a": 20.536, "b": 4.135, "c": 10.612, "beta": 119.03}, "sites": [["Ba", "2a", 0, 0, 0], ["Ba", "4i", 0.0756, 0, 0.4288], ["Sr", "4i", 0.3487, 0, 0.153], ["Ca", "4i", 0.2929, 0, 0.7122]], "relaxed_in": "r²SCAN", "starting_structure": "a calculated one from the Alexandria database"}, "ground_state": {"method": "r²SCAN", "program": "dft", "energy_above_hull_meV_per_atom": 35, "magnetic_order": "antiferromagnetic"}, "notes_on_the_results": {"notes": ["At Sr and Ca, a coarser mesh of k-points may change the gradient by up to a quarter, or by 0.04 × 10²¹ V/m² where it is small.", "The remaining notes are on the crystal's structure and ground state.", "Another structure of this formula, one from Alexandria in space group C2/m too but with its atoms arranged differently, lies 19 meV per atom below the crystal.", "Only some starts reach its moments, and DFT often gives such a metal moments that the real one lacks, so this one's may not be real."]}, "run_times": {"this_property": ["r²SCAN single point with electric field gradients, 2 runs (14 atoms, spin-polarised): 14 min (144 k-points) and 30 min (324 k-points) on 16 vCPUs (Intel Xeon)."]}}